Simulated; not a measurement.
{"formula": "BNH2F2", "space_group": "Cmc2_1", "property": "effective masses", "method": {"name": "r²SCAN+rVV10 without spin–orbit coupling or phonons, as the bare bands' conductivity masses, averaged over each edge's carriers at 300 K", "program": "The DFT code and BoltzTraP2 26.3.1", "known_error": "In our tests against HSE06 with spin–orbit coupling, r²SCAN's mean masses were 8% off for the electrons of 12 semiconductors and 13% off for the holes of nine, which were mostly too light."}, "notes": ["A carrier's mass is the harmonic mean over directions.", "The distance to the next band is the least at one k-point, among the states within 0.1 eV of the edge.", "The remaining notes are on the crystal's structure and ground state.", "The gap in r²SCAN+rVV10 is typically 20 to 30% too narrow, by our tests."], "values": {"electron_mass_mₑ": 0.62, "electron_masses_by_direction_mₑ": {"along a": 0.54, "along b": 0.61, "along c": 0.73}, "electron_density_of_states_mass_mₑ": 0.61, "effective_density_of_conduction_states_at_300_K_per_cm3": 1.2e+19, "conduction_bottom_at": "Γ", "distance_to_the_next_conduction_band_eV": 2.58, "hole_mass_mₑ": 1.9, "hole_masses_by_direction_mₑ": {"along c": 0.7, "along b": 10, "along a": 13}, "hole_density_of_states_mass_mₑ": 3.9, "effective_density_of_valence_states_at_300_K_per_cm3": 1.9e+20, "valence_top_at": "Γ", "distance_to_the_next_valence_band_eV": 0.65}, "structure": {"cell": {"a": 8.118, "b": 4.906, "c": 4.554}, "sites": [["B", "4a", 0, 0.1516, 0], ["N", "4a", 0, 0.1336, 0.3471], ["H", "8b", 0.1004, 0.2414, 0.4176], ["F", "8b", 0.1407, 0.2933, 0.9116]], "relaxed_in": "r²SCAN+rVV10", "starting_structure": "a calculated one from the Alexandria database"}, "ground_state": {"method": "r²SCAN+rVV10", "program": "dft", "energy_above_hull_meV_per_atom": 17, "magnetic_order": "none"}, "run_times": {"this_property": ["r²SCAN+rVV10 single point with band energies (12 atoms, 90 k-points, bands at 108 k-points): 21 s on 4 vCPUs (Intel Xeon).", "r²SCAN+rVV10 single point with band energies, 4 runs (12 atoms, 90 k-points): from 11 s (bands at 238 k-points) to 14 s (bands at 320 k-points) on 16 vCPUs (Intel Xeon), summing to 52 s.", "BoltzTraP2, band interpolation and Boltzmann transport (12 atoms, 2 bands, 569 irreducible k-points): 9 s on 4 vCPUs (AMD EPYC).", "Together these used 16 vCPU-minutes."]}}